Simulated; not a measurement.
{"formula": "Li3TaO4", "space_group": "C2/c", "property": "point defect", "of": {"defect": "W on Ta's site"}, "method": {"name": "r²SCAN supercell at one k-point, searched from several starting structures in PBEsol, relaxed in VASP, given its energies by single points in our DFT code, corrected for its size, and set against HSE06's band edges", "program": "VASP 6.6.1 for the supercells' structures, with our DFT code for their energies, our DFT code for the band edges and the permittivity, and pydefect 0.10.1 for the correction", "known_error": "Twenty donors' levels were 0.15 eV from measured ones on average, but the seven deeper than 0.1 eV were 0.4 off and the worst 1.4; formation energies were 0.5 eV off for Schottky and Frenkel pairs, nearly all in halides, and a like calculation of neutral oxygen vacancies was 0.8 eV off. All those tests but the oxygen vacancies' had VASP's energies for the supercells, and not our DFT code's. The cells weren't relaxed again in our DFT code, which would usually change the energies only slightly. A capture's relaxation and emission peak are more sensitive to that."}, "notes": ["Charges from +1 to −3 were calculated, in a supercell of 128 atoms whose images lie 9.3 Å apart. There, at one mean-value k-point, away from Γ, VASP relaxed 17 defect structures with PBEsol, and then, with r²SCAN, the best at each charge that the defect held. A relaxation stops, often at its first step in the second functional, once it is predicted to gain under 4 meV more in the first or 8 meV in the second, and that gain is counted. One that runs out of steps may have up to 50 meV left. The size correction (after Kumagai and Oba) uses a static permittivity of 14 to 21 by axis.", "Where W has a partly filled d or f shell, its levels are less sure, since r²SCAN misplaces such a shell.", "The remaining notes are on the crystal's structure and ground state.", "In a wide-gap oxide of Ti, V, Nb, Ta, Mo or W, the gap in r²SCAN is typically 0 to 15% below the measured edge of absorption, by our tests."], "values": {"host_band_gap_eV": 6.21, "stable_charges": [1, 0, -1, -2, -3], "transition_levels": [{"charges": "+1/0", "above_valence_band_eV": 4.47, "below_conduction_band_eV": 1.74}, {"charges": "0/-1", "above_valence_band_eV": 4.89, "below_conduction_band_eV": 1.33}, {"charges": "-1/-2", "above_valence_band_eV": 5.25, "below_conduction_band_eV": 0.97}, {"charges": "-2/-3", "above_valence_band_eV": 5.58, "below_conduction_band_eV": 0.63}], "formation_energy_with_fermi_level_at_valence_band_top_eV": {"+1": -3.57, "0": 0.9, "-1": 5.79, "-2": 11.03, "-3": 16.61}, "formation_energy_with_fermi_level_in_mid_gap_eV": -0.47, "growth_for_these_energies": {"favours_the_defect": "most", "chemical_potentials_from_elements_at_0_K_eV": {"W": 0.0, "Ta": -2.89}, "in_equilibrium_with": ["elemental W", "solid LiTaO₃ from the Materials Project", "solid Li₄WO₅ (structure by analogy)"]}, "unpaired_electrons": {"+1": 0, "0": 1, "-1": 0, "-2": 1, "-3": 0}, "capture_of_a_carrier": {"charge_before": 0, "captures": "hole", "zero_phonon_line_eV": 4.47, "relaxation_energy_eV": 1.26, "mean_phonon_energy_meV": 80, "huang_rhys_factor": 15.8, "classical_barrier_to_nonradiative_capture_eV": 2.06, "emission_peak_if_radiative_eV": 3.22, "emission_width_at_300_K_eV": 0.78}}, "structure": {"cell": {"a": 8.478, "b": 8.494, "c": 9.28, "beta": 117.06}, "sites": [["Li", "8f", 0.0413, 0.1023, 0.1251], ["Li", "8f", 0.1809, 0.3767, 0.3637], ["Li", "8f", 0.1869, 0.1186, 0.8862], ["Ta", "8f", 0.0796, 0.3583, 0.6248], ["O", "8f", 0.0578, 0.3904, 0.1126], ["O", "8f", 0.0606, 0.1372, 0.6179], ["O", "8f", 0.1657, 0.3762, 0.8625], ["O", "8f", 0.1956, 0.1249, 0.3678]], "relaxed_in": "r²SCAN", "starting_structure": "a measured one from the Crystallography Open Database"}, "ground_state": {"method": "r²SCAN", "program": "our DFT code", "energy_above_hull_meV_per_atom": 0, "magnetic_order": "none"}, "notes_on_the_results": {"notes": ["Aligned by the mean electrostatic potential, HSE06's valence-band top lies 0.76 eV below r²SCAN's, and its conduction-band bottom 0.32 eV above r²SCAN's, whose gap is 5.13 eV with the supercell's settings. These values leave out spin–orbit coupling, which narrows the ground state's gap by 0.05 eV. Unless it is said below, a deep level stays put while those edges move, so its depth changes by that edge's shift.", "The formation energies and levels are from single points in our DFT code with r²SCAN, at the same k-point, on the structures that VASP relaxed: the perfect cell's and the defect's at charges of +1, 0, −1, −2 and −3. The elements' energies are our DFT code's too, as the chemical potentials are. The structures, the spins, the orbitals that decide which states count and the relaxation that follows a capture are VASP's. So are r²SCAN's own gap and band edges above, and the energy by which the perfect crystal traps a carrier, which therefore compares only roughly with the energies here.", "At a charge of +1, it has 6 O at 1.82 to 2.08 Å, where Ta had 6 O at 1.88 to 2.14 Å. At a charge of 0, with one unpaired electron and 77% of the atoms' spin on one W, it has 6 O at 1.83 to 2.12 Å, where Ta had 6 O at 1.88 to 2.14 Å. At a charge of −1, it has 6 O at 1.83 to 2.10 Å, where Ta had 6 O at 1.88 to 2.14 Å. At a charge of −2, with one unpaired electron and 71% of the atoms' spin on one W, it has 6 O at 1.92 to 2.14 Å, where Ta had 6 O at 1.88 to 2.14 Å, and lies 0.3 Å off the site. At a charge of −3, it has 6 O at 2.02 to 2.16 Å, where Ta had 6 O at 1.88 to 2.14 Å, and lies 0.3 Å off the site.", "At a charge of 0 the defect can capture a hole from the valence-band top, which frees 4.47 eV. The atoms then move, by 1.8 amu^½ Å in mass-weighted distance, and give 1.26 eV to phonons, so the emission peaks at 3.22 eV. Of that relaxation, 0.41 eV is the correction for the cell's size, mostly for the ions' polarisation beyond it. The motion and its forces are only those within the cell. By the forces that set off that motion, the phonons' mean energy is 80 meV, and so the Huang–Rhys factor is 16. That makes the band 0.74 eV wide at half its height in the cold, and 0.78 eV at 300 K. The two states' parabolas cross 2.1 eV up, which is the classical barrier to capture without light. Any error in HSE06's gap passes into these energies. Stiff modes rule the phonons' mean energy, so the Huang–Rhys factor is a lower bound. The hole is taken from its band's edge, though by this method it first traps itself in this crystal, by 0.82 eV, which would lower the zero-phonon line by as much. In our tests in GaN, this method's emission peaks were 0.15 to 0.9 eV too low.", "O₂ is taken as no richer than at 1000 K and 1 bar, and all else is at 0 K. With the Fermi level less than 3.57 eV above the valence-band top, or less than 0.70 eV below the conduction-band bottom, its energy is below zero, so it would form until it had pushed the Fermi level back.", "By this method, the last electron at a charge of −2 and −3 is bound hardly more deeply, if at all, than one that traps itself in the perfect crystal, which gains 1.01 eV with its self-interaction avoided. So it may belong or pass to the host, and those charges may not be stable. Only the nearest neighbours are listed, so longer bonds may be left out. In such a compound of Ta, HSE06's gap may be too wide as well as too narrow, and the levels' depths err with it. The edges' error also passes into the formation energies of charged states, and of those with a shallow or localised carrier."]}, "run_times": {"this_property": ["Our DFT code, r²SCAN single point, 7 runs: from 11 s (32 atoms, 32 k-points) to 1.7 min (128 atoms, 1 k-point, spin-polarised) on 4 vCPUs, summing to 5.8 min.", "Our DFT code, HSE06 single point with band energies (32 atoms, 18 k-points, bands at 3 k-points): 64 s on 16 vCPUs (AMD EPYC).", "Our DFT code, r²SCAN single point with band energies (32 atoms, 72 k-points, bands at 4 k-points): 7 s on 16 vCPUs (AMD EPYC).", "Our DFT code, r²SCAN DFPT Γ-point phonons, permittivity and Born charges with their ground state (32 atoms, 32 k-points, further k-points of its own for the field's response): 52 s on 16 vCPUs (AMD EPYC).", "pydefect, finite-size charge corrections, 20 runs: 2 to 6 s each on 4 vCPUs, summing to 64 s.", "Its runs, timed or not, include those on the perfect crystal, and any on an element, but not those behind its hull of competing phases."]}}